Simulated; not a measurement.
{"formula": "Rb2MgZn3F12", "space_group": "R-3m", "property": "orbital make-up of the electronic states", "method": {"name": "r²SCAN, with Löwdin's projections of the states", "program": "our DFT code", "known_error": "In our tests on 61 crystals, our DFT code and VASP agreed within 0.05 eV on a centre and 1 point on a share nine times in ten, but another choice of orbitals often changes a share by 10 to 60% of itself, and typically moves a centre by 0.1 eV, or by 0.3 for an early metal's d and 0.7 for a metal's p."}, "notes": ["Our DFT code projects the states on free atoms' orbitals, made orthogonal by Löwdin's method, and our own script averages over energy, so counts and shares are approximate.", "A shell's centre is the mean energy of the middle 80% of its filled states, over all its element's atoms, and its marks are the means around their 10% and 90% points. Its count includes its share of the bonds, so a formally empty shell has one too.", "What a shell has below the lowest energy that is counted, as in the 2s bands of N, O and F, is left out, so its count can be short.", "In our tests against measurement (in arXiv:1505.05245 and arXiv:2007.11150), r²SCAN put the d states of Zn and Cd 1.6 to 3.2 eV too high.", "Energies are from the Fermi level, and states are counted down to −12 eV, or −17 for Rb 4p and Zn 3d. A shell may have gaps between its marks, so its centre is a mean and needn't be a level. Weight in a distant band can pull a mark far out, and the centre too.", "Densities of states are of both spins, and are converged to about 5%, except beside narrow peaks and in dips. Those at the Fermi level are averaged over about 0.1 eV, so beside a steep edge they take in its tail.", "The empty d shell of Rb isn't projected on, though those of Ca, Sr and Ba are. So the other atoms' figures take in part of that weight, and can read up to about a fifth higher than they would beside one of those three.", "The rest of the states lies in shells that aren't named, such as most elements' outer s, or in no orbital, as between the atoms. Most metals' empty p shells aren't projected on, so their neighbours' counts and shares take in part of that weight.", "These states are calculated without spin–orbit coupling, which would split Rb 4p.", "The remaining notes are on the crystal's structure and ground state.", "Without a U, r²SCAN can turn an insulating oxide or halide with moments into a metal.", "r²SCAN can give a metal moments that are too large, or that the real one lacks, and can choose the wrong order."], "values": {"filled_shells": {"Rb 4p": {"electrons_per_atom": 6.0, "centre_eV": -7.84, "lower_mark_eV": -7.9, "upper_mark_eV": -7.8}, "Zn 3d": {"electrons_per_atom": 9.7, "centre_eV": -4.23, "lower_mark_eV": -5.5, "upper_mark_eV": -1.4}, "F 2p": {"electrons_per_atom": 5.7, "centre_eV": -2.27, "lower_mark_eV": -4.9, "upper_mark_eV": -0.9}}, "states_at_the_fermi_level_per_eV_per_atom": 0.27, "mean_states_per_eV_per_atom_in_ranges_from_the_fermi_level": {"−1.5 to 0 eV": 0.82, "−0.3 to 0 eV": 0.24, "0 to 0.3 eV": 0.32, "0 to 1.5 eV": 0.074}, "shares_at_the_fermi_level_percent": {"F 2p": 68, "Zn 3d": 30, "the rest": 1}, "states_at_the_fermi_level_per_eV_per_atom_of_its_element": {"Zn 3d": 0.49, "F 2p": 0.27}}, "structure": {"cell": {"a": 7.278, "c": 17.385}, "sites": [["Rb", "6c", 0, 0, 0.3724], ["Mg", "3a", 0, 0, 0], ["Zn", "9d", 0.5, 0, 0.5], ["F", "18h", 0.1306, 0.8694, 0.1893], ["F", "18h", 0.1329, 0.8671, 0.9405]], "relaxed_in": "r²SCAN", "starting_structure": "a calculated one from the Alexandria database"}, "ground_state": {"method": "r²SCAN", "program": "our DFT code", "energy_above_hull_meV_per_atom": 14, "magnetic_order": "ferromagnetic"}, "notes_on_the_results": {"notes": ["Within 1.5 eV of the Fermi level the density of states, per eV and atom and averaged over about 0.1 eV, is highest (2.16) at the lower end of that range. Within 1.5 eV of the Fermi level it is lowest (0.000) at the upper end of that range.", "The remaining notes are on the crystal's structure and ground state.", "The ground state's Fermi level lies about 0.5 eV below a gap of about 5.7 eV, with 2 holes between them for every 18 atoms."]}, "run_times": {"this_property": ["Our DFT code, r²SCAN single point with density of states (18 atoms, 6×6×6 k-mesh, 11×11×11 k-mesh for the density of states, spin-polarised): 1.8 min on 16 vCPUs (Intel Xeon)."]}}